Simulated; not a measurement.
{"material": "amorphous SiO₂/largely crystalline HfO₂ with an oxide layer of 75% Gd and 25% Li", "family": "dipole layers between amorphous silica and largely crystalline hafnia", "design": {"dopant": "Gd", "codopant": "Li", "share": 25}, "added_cations_1e14_per_cm2": {"Gd": 5.44, "Li": 1.81}, "method": "Learned potentials made this structure. NEP89 quenched the two films, and PET-MAD relaxed them, and then, with every mass set to 25 u, melted the middle of the stack at 5000 K, held it at 3200 K for 4.5 ps, cooled it to 1400 K in 9 ps and then to 100 K, and relaxed it. r²SCAN in VASP at 420 eV (PAW, Γ point, dipole correction) then relaxed it for up to 12 steps, towards 0.12 eV/Å. Atoms tagged 0 stayed where the potentials put them, and those tagged 2 moved as one body. A threshold shift is the vacuum step of a blank, which is the same stack with a layer of HfO₂, less this stack's. The learned potential is poor for open 4f shells, so it melted Y in place of Gd, and only the DFT relaxation tells the two apart. There Gd is trivalent, with its 4f electrons held in the core, so their levels are left out of the gap. Our DFT code has no PAW file of Eu, Gd or Yb with 4f in the core, so VASP calculated these cells. The undoped ones are our DFT code's.", "check_against_measurements": "This method missed its check: for six elements, differences between mean shifts were 0.32 V off, where 0.25 was allowed and predicting no change gives 0.44. That supports a large change's direction, and not its size. The other quantities are unchecked. Measured with Gd alone, in other stacks: about −0.35 V from a cap of unknown dose, though +0.11 V without the gate's silicon overlayer (Caraveo-Frescas et al., Applied Physics Letters, 2012). No measured shift was compared for Li.", "limits": "There is no silicon channel, gate metal or fixed charge, and the layer was put at the interface by hand. The potentials have no explicit long-range electrostatics. PET-MAD's energies favour large dipoles more than r²SCAN's do, so it probably exaggerates differences between layers. The slab's free faces can set its gap. The melt's height is fixed by an assumed volume for each oxide, which the added thickness mostly repeats.", "note": "This is one small glass. Its step scatters from glass to glass by 0.6 to 1.2 V, depending on the layer, so only the mean of many is a prediction. A state's shares are of its weight inside VASP's PAW spheres, and another division would give other shares.", "zero_of_the_shifts": "The blank only adds HfO₂ to HfO₂, which should shift nothing, yet its vacuum step lies 0.26 ± 0.05 V from that of the stack with no layer, for an unknown cause. So the zero of these shifts is unsure by about that much, and those from the blank were mostly more negative than the measured ones.", "threshold_shift_of_all_cells_V": {"mean": -0.629, "standard_error": 0.085, "cells": 126, "mean_from_the_stack_with_no_layer": -0.366}, "r2SCAN": {"vacuum_step_hafnia_less_silica_eV": -2.186, "slab_gap_eV": 3.929, "highest_filled_state_shares": {"Si": 0.0, "O": 0.95, "Hf": 0.01, "Gd": 0.04, "Li": 0.0}, "lowest_empty_state_shares": {"Si": 0.0, "O": 0.15, "Hf": 0.84, "Gd": 0.01, "Li": 0.0}, "threshold_shift_V": 0.044, "largest_force_left_eV_per_angstrom": 0.198, "dopants": {"Gd": {"effective_coordination_number": 5.51, "oxygen_bond_angstrom": 2.301, "share_of_its_oxygens_on_Si": 0.27, "share_of_its_oxygens_on_Hf": 0.73}, "Li": {"effective_coordination_number": 3.36, "oxygen_bond_angstrom": 1.916, "share_of_its_oxygens_on_Si": 0.14, "share_of_its_oxygens_on_Hf": 0.71}}, "Si_O_Si_bridges": 44, "oxygens_on_one_Si": 8, "O_O_bonds": 0}, "structure_from_the_learned_potentials": {"cell_angstrom": [10.5, 10.5, 29.0], "elements": "Si Si O O O Si O Si Si O O Si O O Si O O O O O O Si O O Si Si Si Si O O O Si O O O O Si O Si O O O O O Si O O O Si O O Si O Si O O Si O O O Si O Si O O O O O Si O Si O Hf O Hf O O O O O O O O O Hf Hf Hf Hf O O O O O O O Hf Hf Hf O O O O O Hf Hf O O O O Hf O Hf O O O Hf O Hf Hf O Hf O O Hf O O O O Hf Hf Hf O Hf O O O O O Hf O Hf O O O O Gd O O O O Gd Gd O O Li O O Gd O Gd Gd Li", "tags": "110100111011100001001011010000100110001000000011011111000101111100111011111111111121212121222112112221222221222212122122121212212121112121111222111111111111111111", "positions_angstrom": [[7.134, 5.487, 12.828], [5.755, 7.544, 9.653], [6.332, 1.3, 5.336], [2.937, 2.558, 10.11], [5.314, 8.679, 8.543], [4.929, 1.329, 6.189], [5.773, 2.695, 14.041], [7.074, 3.721, 10.42], [1.007, 0.596, 12.547], [9.841, 3.925, 7.063], [5.58, 3.171, 10.049], [8.506, 10.472, 13.074], [1.103, 3.703, 11.627], [1.359, 10.039, 5.582], [8.41, 9.022, 7.53], [3.289, 8.158, 5.762], [5.456, 6.79, 6.559], [7.06, 5.143, 11.244], [3.045, 9.826, 7.775], [9.927, 9.384, 7.101], [4.528, 6.63, 10.158], [8.284, 3.799, 7.524], [0.711, 1.293, 11.111], [8.067, 1.413, 13.808], [10.483, 0.13, 6.227], [9.704, 7.144, 12.364], [7.74, 1.018, 6.11], [6.879, 6.454, 7.253], [4.402, 2.863, 6.269], [0.426, 1.409, 7.098], [1.326, 1.546, 13.816], [3.821, 6.833, 6.542], [3.861, 0.31, 5.499], [4.075, 4.084, 12.012], [7.754, 4.195, 13.63], [8.003, 7.577, 6.925], [0.567, 2.962, 7.489], [3.082, 6.84, 8.02], [1.347, 2.622, 10.457], [7.867, 2.301, 7.096], [8.279, 9.181, 9.122], [9.19, 0.723, 5.356], [6.716, 6.516, 8.873], [3.444, 5.372, 5.915], [4.472, 10.071, 8.548], [1.948, 3.514, 6.914], [6.628, 7.634, 15.805], [4.088, 10.296, 10.092], [2.856, 9.693, 6.145], [10.123, 10.364, 12.999], [7.453, 2.65, 11.62], [3.44, 5.827, 9.243], [6.609, 8.2, 10.858], [7.196, 2.702, 13.24], [8.104, 3.951, 9.116], [0.556, 2.949, 9.107], [3.469, 4.04, 6.865], [4.393, 1.504, 11.936], [7.447, 10.14, 6.892], [5.783, 6.071, 13.477], [4.274, 2.849, 11.019], [4.772, 9.481, 12.567], [1.462, 5.264, 11.701], [0.024, 6.018, 11.598], [3.98, 4.497, 8.37], [5.157, 0.792, 7.723], [2.232, 5.597, 10.289], [7.922, 10.389, 11.547], [3.89, 10.468, 11.706], [7.414, 4.981, 6.828], [8.008, 9.02, 10.689], [9.275, 8.207, 11.256], [9.874, 4.54, 17.015], [4.152, 8.178, 17.905], [4.361, 1.54, 19.591], [2.055, 5.621, 13.181], [9.523, 5.999, 15.766], [4.706, 4.885, 16.841], [0.461, 10.321, 18.728], [6.908, 2.397, 17.082], [2.825, 0.285, 19.37], [9.661, 7.724, 19.921], [2.605, 9.617, 23.656], [6.159, 7.947, 19.963], [2.602, 2.933, 22.13], [2.841, 4.109, 17.528], [6.102, 8.182, 22.136], [8.506, 7.673, 15.108], [4.353, 6.778, 21.65], [8.212, 10.338, 17.996], [9.604, 9.613, 23.661], [7.852, 9.3, 21.843], [2.602, 1.557, 23.603], [2.836, 5.601, 18.983], [5.759, 0.276, 19.075], [4.355, 0.268, 23.228], [9.609, 8.937, 18.064], [6.087, 3.98, 18.044], [2.603, 6.807, 23.606], [0.853, 9.3, 21.84], [0.856, 6.78, 21.649], [9.718, 8.828, 16.114], [0.853, 4.05, 21.838], [6.103, 2.934, 22.13], [7.854, 0.266, 23.229], [2.601, 4.365, 23.657], [7.851, 6.78, 21.65], [6.075, 2.875, 19.899], [4.352, 1.529, 21.646], [7.853, 5.517, 23.229], [0.855, 1.528, 21.645], [9.603, 2.933, 22.13], [9.68, 2.412, 19.898], [6.104, 4.362, 23.659], [5.284, 10.114, 15.856], [4.353, 5.517, 23.231], [7.854, 1.529, 21.646], [7.697, 6.49, 19.483], [0.854, 5.516, 23.228], [9.604, 6.804, 23.603], [0.998, 6.638, 19.52], [4.353, 4.051, 21.842], [2.588, 8.022, 20.036], [9.603, 8.183, 22.134], [9.986, 2.738, 16.075], [4.356, 9.303, 21.839], [9.603, 1.553, 23.599], [3.043, 2.988, 15.581], [2.604, 8.183, 22.133], [1.361, 1.857, 15.752], [0.854, 0.268, 23.226], [1.05, 7.839, 17.848], [4.327, 6.962, 19.539], [7.969, 4.834, 18.103], [6.102, 9.611, 23.664], [1.405, 5.025, 16.436], [9.604, 4.363, 23.657], [2.629, 2.794, 20.07], [0.99, 1.64, 19.5], [3.543, 7.014, 15.015], [2.38, 9.409, 18.028], [6.104, 1.551, 23.598], [7.854, 4.051, 21.84], [6.1, 6.802, 23.605], [2.138, 0.125, 16.467], [1.36, 6.776, 15.064], [7.961, 7.669, 17.988], [10.469, 5.161, 18.837], [7.858, 9.271, 13.936], [2.335, 10.202, 12.224], [4.032, 4.79, 13.974], [7.736, 1.45, 19.296], [4.33, 2.622, 17.892], [8.281, 6.633, 13.081], [8.367, 1.803, 15.893], [1.425, 2.632, 17.782], [5.834, 5.564, 19.356], [6.261, 9.18, 17.615], [10.394, 7.672, 13.71], [5.21, 8.397, 14.279], [5.025, 1.703, 15.839], [4.699, 6.719, 16.463]]}, "structure_after_r2SCAN": {"cell_angstrom": [10.5, 10.5, 29.0], "elements": "Si Si O O O Si O Si Si O O Si O O Si O O O O O O Si O O Si Si Si Si O O O Si O O O O Si O Si O O O O O Si O O O Si O O Si O Si O O Si O O O Si O Si O O O O O Si O Si O Hf O Hf O O O O O O O O O Hf Hf Hf Hf O O O O O O O Hf Hf Hf O O O O O Hf Hf O O O O Hf O Hf O O O Hf O Hf Hf O Hf O O Hf O O O O Hf Hf Hf O Hf O O O O O Hf O Hf O O O O Gd O O O O Gd Gd O O Li O O Gd O Gd Gd Li", "tags": "110100111011100001001011010000100110001000000011011111000101111100111011111111111121212121222112112221222221222212122122121212212121112121111222111111111111111111", "positions_angstrom": [[7.474, 5.31, 12.857], [5.759, 7.548, 9.648], [6.332, 1.3, 5.336], [3.047, 2.545, 9.891], [5.314, 8.679, 8.543], [4.929, 1.329, 6.189], [6.08, 2.596, 13.671], [7.185, 3.624, 10.402], [1.298, 0.458, 12.41], [9.841, 3.925, 7.063], [5.706, 3.06, 10.05], [8.844, 10.324, 13.051], [1.34, 3.544, 11.622], [1.359, 10.039, 5.582], [8.41, 9.022, 7.53], [3.289, 8.158, 5.762], [5.456, 6.79, 6.559], [7.23, 4.997, 11.294], [3.045, 9.826, 7.775], [9.927, 9.384, 7.101], [4.53, 6.649, 10.165], [8.284, 3.799, 7.524], [1.004, 1.137, 10.971], [8.417, 1.303, 13.683], [10.483, 0.13, 6.227], [9.905, 6.978, 12.223], [7.74, 1.018, 6.11], [6.879, 6.454, 7.253], [4.402, 2.863, 6.269], [0.426, 1.409, 7.098], [1.675, 1.432, 13.648], [3.821, 6.833, 6.542], [3.861, 0.31, 5.499], [4.126, 4.163, 11.783], [8.176, 3.997, 13.548], [8.003, 7.577, 6.925], [0.567, 2.962, 7.489], [3.082, 6.84, 8.02], [1.484, 2.549, 10.354], [7.867, 2.301, 7.096], [8.279, 9.181, 9.122], [9.19, 0.723, 5.356], [6.716, 6.516, 8.873], [3.444, 5.372, 5.915], [4.472, 10.071, 8.548], [1.948, 3.514, 6.914], [7.255, 7.385, 15.651], [4.241, 10.303, 10.116], [2.856, 9.693, 6.145], [10.432, 10.242, 12.874], [7.773, 2.498, 11.437], [3.461, 5.828, 9.232], [6.641, 8.151, 10.885], [7.556, 2.557, 13.038], [8.104, 3.951, 9.116], [0.556, 2.949, 9.107], [3.469, 4.04, 6.865], [4.269, 1.588, 11.912], [7.447, 10.14, 6.892], [6.143, 5.891, 13.502], [4.312, 2.859, 10.896], [5.112, 9.761, 12.665], [1.599, 5.134, 11.67], [0.09, 5.74, 11.52], [3.98, 4.497, 8.37], [5.157, 0.792, 7.723], [2.251, 5.556, 10.238], [8.109, 10.204, 11.606], [4.077, 10.491, 11.723], [7.414, 4.981, 6.828], [8.092, 8.89, 10.672], [9.334, 7.966, 11.109], [10.749, 4.492, 16.835], [5.064, 8.127, 17.514], [5.358, 1.535, 19.12], [2.236, 5.621, 13.089], [10.278, 5.834, 15.522], [5.359, 4.932, 16.594], [1.465, 10.443, 18.08], [7.667, 2.38, 16.619], [3.792, 0.305, 18.948], [10.729, 8.023, 19.482], [3.631, 9.697, 23.142], [7.148, 7.963, 19.462], [3.629, 3.013, 21.617], [3.651, 4.1, 17.382], [7.128, 8.262, 21.622], [9.166, 7.49, 15.058], [5.379, 6.859, 21.136], [9.162, 10.311, 17.548], [10.63, 9.693, 23.147], [8.878, 9.381, 21.33], [3.628, 1.637, 23.089], [3.697, 5.596, 18.806], [6.764, 0.313, 18.678], [5.381, 0.348, 22.714], [10.604, 9.006, 17.64], [6.888, 3.964, 17.534], [3.629, 6.888, 23.092], [1.879, 9.38, 21.327], [1.882, 6.86, 21.136], [10.704, 8.645, 15.717], [1.879, 4.131, 21.324], [7.129, 3.014, 21.617], [8.88, 0.346, 22.715], [3.627, 4.446, 23.143], [8.878, 6.861, 21.136], [6.979, 2.932, 19.394], [5.378, 1.61, 21.133], [8.88, 5.597, 22.716], [1.882, 1.609, 21.131], [10.629, 3.013, 21.616], [10.698, 2.492, 19.438], [7.13, 4.442, 23.146], [5.987, 9.931, 15.634], [5.379, 5.597, 22.718], [8.88, 1.609, 21.132], [8.822, 6.357, 18.966], [1.88, 5.596, 22.714], [10.63, 6.884, 23.09], [1.964, 6.73, 19.044], [5.38, 4.131, 21.329], [3.566, 8.093, 19.556], [10.629, 8.263, 21.621], [10.712, 2.755, 15.846], [5.382, 9.383, 21.325], [10.629, 1.633, 23.085], [3.561, 3.101, 15.282], [3.63, 8.264, 21.62], [2.048, 1.855, 15.49], [1.88, 0.348, 22.713], [2.058, 7.932, 17.393], [5.35, 6.919, 19.087], [8.835, 4.627, 17.68], [7.129, 9.691, 23.151], [2.176, 5.243, 16.535], [10.63, 4.444, 23.144], [3.613, 2.879, 19.523], [1.972, 1.621, 19.067], [4.073, 7.102, 14.743], [3.437, 9.433, 17.574], [7.13, 1.631, 23.084], [8.88, 4.131, 21.327], [7.126, 6.882, 23.092], [3.271, 0.312, 16.082], [1.855, 7.006, 14.936], [9.046, 7.56, 17.443], [10.871, 5.544, 18.715], [8.321, 9.147, 14.016], [2.574, 9.984, 12.176], [4.254, 4.811, 13.801], [8.732, 1.594, 18.681], [5.151, 2.582, 17.428], [8.564, 6.506, 13.109], [9.041, 2.144, 15.35], [2.116, 2.743, 17.446], [6.872, 5.591, 18.842], [7.196, 9.108, 17.291], [10.714, 7.589, 13.448], [5.88, 8.287, 13.995], [5.492, 1.474, 15.445], [5.424, 6.7, 16.08]]}, "run_times": ["melt and quench of 2 cells with the learned potential PET-MAD, 64 runs (162 atoms): 2,185 to 7,418 s each on 4 vCPUs (AMD EPYC, Intel Xeon).", "r²SCAN relaxation in VASP, 126 runs (162 atoms): 1,263 to 5,955 s each on 16 vCPUs (AMD EPYC, Intel Xeon).", "HSE06 single point in VASP, 4 runs (162 atoms): 1,555 to 2,656 s each on 16 vCPUs (AMD EPYC)."]}